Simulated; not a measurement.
{"formula": "TaWB2", "space_group": "Pmc2_1", "property": "plasma frequency and Fermi velocity", "method": {"name": "r²SCAN", "program": "The DFT code and BoltzTraP2 26.3.1", "known_error": "In our tests on 28 metals, its plasma frequencies missed the measured ones by 13% in the median and were mostly too high, most of all in the magnets Fe and FeSn, at 1.7 and 2.6 times the measured."}, "notes": ["BoltzTraP2 interpolated the bands from 390 irreducible k-points. The sums over the Fermi surface are at 300 K, without spin–orbit coupling. The plasma frequency is Drude's, unscreened. All electrons are taken to have one mean free path λ, which isn't calculated. Correlations that make electrons heavier are left out."], "caution": "The crystal's structure or ground state is in some doubt; see the notes after the results.", "values": {"plasma_frequency_eV": 5.66, "rms_fermi_velocity_1e5_m_per_s": 5.95, "resistivity_times_mean_free_path_1e-16_ohm_m2": 10.4, "lowest_plasma_frequency_eV": 5.2, "highest_plasma_frequency_eV": 6.2, "resistivity_times_mean_free_path_along_best_axis_1e-16_ohm_m2": 9.38, "resistivity_times_mean_free_path_along_worst_axis_1e-16_ohm_m2": 11.4}, "structure": {"cell": {"a": 3.128, "b": 4.584, "c": 6.01}, "sites": [["Ta", "2a", 0, 0.1287, 0], ["W", "2b", 0.5, 0.3684, 0.3508], ["B", "2a", 0, 0.3578, 0.6402], ["B", "2b", 0.5, 0.1522, 0.7079]], "relaxed_in": "r²SCAN", "starting_structure": "a calculated one from the Alexandria database"}, "ground_state": {"method": "r²SCAN", "program": "dft", "energy_above_hull_meV_per_atom": 8, "magnetic_order": "none"}, "notes_on_the_results": {"notes": ["The plasma frequency is 6.20 eV along b, 5.53 along c and 5.20 along a, with a root mean square of 5.66. On their own k-mesh, these sums have 0.37 states per eV and atom at the Fermi level.", "The resistivity times λ is 9.38 × 10⁻¹⁶ Ω m² along b, 10.8 along a and 11.4 along c, with a harmonic mean of 10.4.", "The remaining notes are on the crystal's structure and ground state.", "The crystal lies 8 meV per atom above another structure of this formula, one built by analogy with a form of TaMoB₂, in space group Amm2."]}, "run_times": {"this_property": ["r²SCAN single point with band energies (8 atoms, 540 k-points, bands at 160 k-points): 22 s on 4 vCPUs (AMD EPYC).", "r²SCAN single point with band energies, 2 runs (8 atoms, 540 k-points): 8 s (bands at 390 k-points) and 11 s (bands at 320 k-points) on 16 vCPUs (AMD EPYC).", "BoltzTraP2, band interpolation and Boltzmann transport, 2 runs (8 atoms, 6 bands): 12 s (160 irreducible k-points) and 14 s (390 irreducible k-points) on 4 vCPUs (AMD EPYC).", "Together these used 8.3 vCPU-minutes."]}}